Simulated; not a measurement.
{"formula": "BaDy2CuO5", "space_group": "Pnma", "property": "relaxed structure and ground state", "method": {"name": "LDA", "program": "our DFT code", "in_general": "The crystal is relaxed with density functional theory in our DFT code, a plane-wave PAW code, using LDA, the local density approximation, with spin. DFT starts from a learned potential's guess (PET-MAD or PET-OMat) where that lies near the starting structure, and from the starting structure too where the guess goes far. A few collinear magnetic orders are tried wherever a moment survives, and the relaxation keeps the starting symmetry unless such an order lowers it. All this is at 0 K, for perfectly ordered crystals, without zero-point energy, spin–orbit coupling, a Hubbard U or long-range dispersion forces.", "caveats": ["Holding 4f in the core can leave false steps in formation energy against La and Lu, which keep it in the valence. We haven't measured them in LDA. A frozen 4f shell overstates the lanthanides' contraction. In our r²SCAN tests against measured cells, insulators' volumes were typically 2% too large with Pr or Nd and 1 to 2% too small with Dy to Tm, against 0.5% too large with Y, La or Lu.", "Its PAW files were made for PBE, and in tests two programs' LDA formation energies typically differed by 0.01 eV per atom, and by 0.02 in oxides.", "Our PAW files hold the 4f electrons of Dy in the core, as those of a trivalent ion, so its 4f moments and levels are left out unless a method treats that shell by name."]}, "notes": ["Dy is calculated as trivalent, with its 4f electrons held in the core, so their moment and levels are left out. Its PAW file is pslibrary's, regenerated by Quantum ESPRESSO 7.5's atomic code with an added f projector that was set by agreement with VASP.", "Holding 4f in the core can leave false steps in formation energy against La and Lu, which keep it in the valence. We haven't measured them in LDA. A frozen 4f shell overstates the lanthanides' contraction. In our r²SCAN tests against measured cells, insulators' volumes were typically 2% too large with Pr or Nd and 1 to 2% too small with Dy to Tm, against 0.5% too large with Y, La or Lu."], "values": {"volume_Å3_per_atom": 12.93, "density_g_per_cm3": 8.65, "formation_energy_eV_per_atom": -3.063, "band_gap_eV": 0.59, "least_direct_gap_eV": 0.61, "magnetic_order_without_4f_moments": "antiferromagnetic", "net_spin_moment_without_4f_moments_μB_per_formula_unit": 0.0, "largest_atomic_spin_moment_without_4f_moments_μB": 0.51}, "structure": {"cell": {"a": 11.951, "b": 5.561, "c": 7.003}, "sites": [["Ba", "4c", 0.0951, 0.25, 0.0692], ["Dy", "4c", 0.2113, 0.25, 0.6154], ["Dy", "4c", 0.4251, 0.25, 0.8979], ["Cu", "4c", 0.3398, 0.25, 0.286], ["O", "4c", 0.3998, 0.25, 0.5797], ["O", "8d", 0.0663, 0.5071, 0.6668], ["O", "8d", 0.2271, 0.0044, 0.3551]], "relaxed_in": "LDA", "starting_structure": "a measured one from the Crystallography Open Database", "before_relaxation": {"space_group": "Pnma", "cell": {"a": 12.248, "b": 5.66, "c": 7.173}, "sites": [["Ba", "4c", 0.0955, 0.25, 0.0704], ["Dy", "4c", 0.2111, 0.25, 0.6158], ["Dy", "4c", 0.4259, 0.25, 0.8961], ["Cu", "4c", 0.3406, 0.25, 0.285], ["O", "4c", 0.4005, 0.25, 0.5683], ["O", "8d", 0.0643, 0.5044, 0.6628], ["O", "8d", 0.2338, 0.0038, 0.3352]]}}, "measured": ["Measured at an unlisted temperature: a = 12.248 Å, b = 5.660 Å and c = 7.173 Å (Kan et al., Journal of the European Ceramic Society 21, 2593, 2001; COD 1526528). The relaxed volume is 6.4% smaller. In the measured cell, the relaxed fractional coordinates put every atom within 0.17 Å of its measured place."], "notes_on_the_results": {"notes": ["Relaxed BaDy₂CuO₅: space group Pnma, 36 atoms in the primitive cell, 12.93 Å³ per atom, 8.65 g/cm³", "Neighbours: Ba has 11 O at 2.56 to 3.18 Å. Dy1 has 7 O at 2.27 to 2.32 Å. Dy2 has 7 O (1 at 2.25, 2 at 2.26 and 4 at 2.32 Å) and 1 Cu at 2.90 Å. Cu has 5 O (2 at 1.94, 2 at 1.98 and 1 at 2.18 Å) and 2 Dy at 2.77 and 2.90 Å [CuO₅ square pyramid]. O1 has 1 Cu at 2.18 Å, 2 Dy at 2.25 and 2.27 Å and 3 Ba (1 at 2.56 and 2 at 2.78 Å). O2 and O3 have 1 Cu at 1.94 to 1.98 Å, 3 Dy at 2.26 to 2.32 Å and 2 Ba at 2.89 to 3.18 Å. The shortest Ba–Cu distance is 3.21 Å, Dy–Dy 3.23 Å, Ba–Dy 3.47 Å and Ba–Ba 3.72 Å.", "DFT ends in this structure both from the starting structure and from a learned potential's guess.", "Formation energy: −3.063 eV per atom, from bcc Ba (space group Im-3m), hcp Dy (space group P6_3/mmc), fcc Cu (space group Fm-3m) and O₂ molecules.", "Magnetism: antiferromagnetic, with no net moment. Spins are opposed in half of the Cu–Cu pairs at 4.96 Å and in all at 5.56 Å. The spins form alternating (011) layers, 4.4 Å apart. The moments within atomic spheres, whose radii are about 0.4 of each atom's shortest bond and so grow with it, are Cu ±0.51, O2 ±0.09, O3 ±0.09 μB. Dy's 4f moment is left out, since its 4f electrons are held in the core.", "This is the lowest state found from 14 collinear starts. On the structure relaxed from parallel spins, rougher runs with fewer k-points give the states these energies in meV per Cu, by the share of Cu–Cu pairs that are opposed: this order (half at 4.96 Å, all at 5.56 Å, half at 5.60 Å, none at 6.00 Å and all at 7.00 Å), −29; half at 4.96 Å, all at 5.56 Å, half at 5.60 Å, none at 6.00 Å and none at 7.00 Å, −29; none at 4.96 Å, none at 5.56 Å, all at 5.60 Å, all at 6.00 Å and none at 7.00 Å, −26; all at 4.96 Å, none at 5.56 Å, none at 5.60 Å, all at 6.00 Å and none at 7.00 Å, −23; parallel, 0. With the full k-points, and relaxed only where that promised a gain, this state lies 30 meV per Cu below parallel spins. This order promised next to none, so its structure is the one to which the parallel start relaxed. The list leaves out further states, from −18.9 up. In the list, the state at 0 is a metal.", "Band gap (LDA): 0.59 eV, indirect. The least direct gap is 0.61 eV. That is in the zone of the magnetic cell, which is twice as large as the crystal's primitive cell and folds its bands."]}, "run_times": {"this_calculation": ["The learned potential PET-OMat, first guess at the structure, which DFT may not use (36 atoms): 8 s on 4 vCPUs (Intel Xeon).", "Our DFT code, LDA single point, 3 runs (36 atoms): from 20 s (48 k-points, light settings) to 46 s (24 k-points, spin-polarised) on 4 vCPUs (AMD EPYC), summing to 1.9 min.", "Our DFT code, LDA single point, 18 runs (spin-polarised): from 20 s (36 atoms, 64 k-points, light settings) to 1.7 min (72 atoms, 48 k-points) on 16 vCPUs, summing to 15 min.", "Our DFT code, LDA relaxation, 2 runs (36 atoms, spin-polarised, 7 steps): 4.8 min (36 k-points) and 7.5 min (80 k-points) on 16 vCPUs (Intel Xeon).", "Our DFT code, LDA single point with band energies, 3 runs (72 atoms, 48 k-points, spin-polarised): from 5.6 min (bands at 47 k-points) to 6.6 min (bands at 54 k-points) on 16 vCPUs, summing to 19 min.", "Together these used 13 vCPU-hours."]}}